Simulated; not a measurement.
{"formula": "TlGdP4O12", "space_group": "C2/c", "property": "Mössbauer parameters", "of": {"nucleus": "155Gd"}, "method": {"name": "r²SCAN", "program": "dft", "known_error": "In our tests its isomer shifts missed 17 measured ones by 0.02 mm/s on average, of a range of 0.7."}, "notes": ["The parameters are for atoms at rest. Velocities are for the γ ray of 86.5 keV. The coupling is eQVzz, for the ground level's tabulated quadrupole moment Q of +1270 mb (Stone, IAEA, INDC(NDS)-0833, 2021).", "The isomer shift is against a source in SmPd₃, from the density at the nucleus by a straight line that is fitted to the measured shifts of 17 sites. Thirteen of those sites are in closely related silicides, and none is in an oxide. In our tests on three metals, Vzz was 0.4 to 1.6 times the measured one.", "Spin–orbit coupling is left out, which can move the gradients at and beside Tl and Gd. In our tests it moved some heavy elements' by next to nothing, and Bi's in Bi₂Se₃ by over half.", "The gradients are those of the magnetic state, whose order, uneven filling of the orbitals or slight distortion can give a site a gradient or an asymmetry that the structure's symmetry forbids.", "The remaining notes are on the crystal's structure and ground state.", "The gap in r²SCAN is typically 20 to 30% too narrow, by our tests.", "With spin–orbit coupling a gap in r²SCAN is usually too narrow, so it needn't be nearer the real one than the gap without.", "r²SCAN can choose the wrong magnetic order, or give one to a crystal that really has none."], "caution": "The crystal's structure or ground state is in some doubt; see the notes after the results.", "values": {"sites": {"Gd": {"isomer_shift_mm_per_s": 0.61, "quadrupole_coupling_mm_per_s": -1.59, "Vzz_1e21_V_per_m2": -3.61, "asymmetry": 0.5, "Vzz_axis": "at 72° to its shortest bond (to O)"}}}, "structure": {"cell": {"a": 7.842, "b": 12.676, "c": 10.513, "beta": 110.85}, "sites": [["Tl", "4e", 0, 0.178, 0.25], ["Gd", "4e", 0, 0.8776, 0.25], ["P", "8f", 0.0398, 0.3322, 0.9936], ["P", "8f", 0.2183, 0.4778, 0.4395], ["O", "8f", 0.0591, 0.2488, 0.6052], ["O", "8f", 0.0682, 0.4301, 0.9081], ["O", "8f", 0.1007, 0.3749, 0.4385], ["O", "8f", 0.1452, 0.0063, 0.4205], ["O", "8f", 0.2091, 0.3037, 0.1089], ["O", "8f", 0.2218, 0.0315, 0.6785]], "relaxed_in": "r²SCAN", "starting_structure": "a guess, made by putting other elements into another crystal's structure, and relaxing or resizing it with learned potentials"}, "ground_state": {"method": "r²SCAN", "program": "dft", "energy_above_hull_meV_per_atom": 0, "magnetic_order": "ferromagnetic", "kind_of_order_is_decided_in_this_method": false}, "notes_on_the_results": {"notes": ["No hyperfine field is given, since in our tests at Eu and Gd its contact part was 3 to 8 times the whole measured field.", "The remaining notes are on the crystal's structure and ground state.", "The magnetic order is undecided, since the lowest states are too close to rank with confidence."]}, "run_times": {"this_property": ["r²SCAN single point with electric field gradients (36 atoms, 100 k-points, spin-polarised): 1.8 min on 16 vCPUs (Intel Xeon)."]}}